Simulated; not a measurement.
{"formula": "CsCu5S3", "space_group": "Pmma", "property": "band gap", "method": {"name": "HSE06, without phonons or spin–orbit coupling, but for the values that name the coupling", "program": "dft", "known_error": "In our tests on 80 compounds of Cu or Ag, HSE06 missed the measured gap by 0.35 eV on average, and was usually too narrow."}, "notes": ["Coordinates of k are in the reciprocal axes of the conventional cell."], "values": {"band_gap_eV": 1.24, "gap_type": "indirect, but nearly direct", "valence_top_at": "zone-boundary point k = (0, 0, 0.5)", "conduction_bottom_at": "Γ", "least_direct_gap_eV": 1.26, "least_direct_gap_at": "Γ", "band_gap_with_spin_orbit_eV": 1.24}, "measured": ["Measured: band gap 1.41 eV (UV-vis diffuse reflectance)."], "structure": {"cell": {"a": 9.584, "b": 3.884, "c": 9.055}, "sites": [["Cs", "2e", 0.25, 0, 0.0566], ["Cu", "2f", 0.25, 0.5, 0.7124], ["Cu", "4i", 0.0807, 0, 0.6344], ["Cu", "4j", 0.1126, 0.5, 0.4241], ["S", "2e", 0.25, 0, 0.4535], ["S", "4j", 0.0294, 0.5, 0.7752]], "relaxed_in": "r²SCAN", "starting_structure": "a measured one from the Crystallography Open Database"}, "ground_state": {"method": "r²SCAN", "program": "dft", "energy_above_hull_meV_per_atom": 11, "band_gap_eV": 0.57, "magnetic_order": "none"}, "notes_on_the_results": {"notes": ["Spin–orbit coupling doesn't change the gap in r²SCAN on this structure, and so is taken not to change HSE06's.", "The remaining notes are on the crystal's structure and ground state.", "An estimate puts this formula's other structure higher. It rests on a stored DFT result in the DFT code's r²SCAN+rVV10, shifted by a fit to the scale of the DFT code's r²SCAN. Only the shift depends on a structure that a learned potential relaxed."]}, "run_times": {"this_property": ["HSE06 single point with band energies (18 atoms, 63 k-points, bands at 6 k-points): 67 s on 16 vCPUs (AMD EPYC).", "r²SCAN+SOC single point with band energies (18 atoms, 40 k-points, with a search for the band edges over many further k-points): 35 s on 16 vCPUs (AMD EPYC).", "Together these used 27 vCPU-minutes.", "Of these, the runs added for a study of the band edges with spin–orbit coupling (methods run: r²SCAN+SOC) used 9.3 vCPU-minutes.", "A calculation may also rest on runs that weren't added for it."]}}